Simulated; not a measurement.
{"formula": "ScGaO3", "space_group": "C2/c", "property": "surface energy and band edges", "of": {"face": "(0 0 1)", "termination": "3 O, with Ga at 0.45 Å beneath it as cut"}, "method": {"name": "r²SCAN on a slab, with HSE06 for the band edges that are marked so", "program": "dft", "known_error": "In our tests on ten faces, ionisation energies were on average 0.4 eV off in HSE06 and 0.8 in r²SCAN, and up to 1.1 and 1.7 too low (MgO), and seven faces' affinities 0.3 and 0.4 eV off on average, and up to 0.9 and 1.2; the surface energy is untested."}, "notes": ["The cut parts groups that share a corner in the crystal, and leaves the bridging O on only one of them. Such a face may bond again in a way that wasn't found, and lie much lower.", "The band edges are the crystal's own, and leave out the face's states in the gap.", "The cut breaks 9.0 Sc–O (2.08 to 2.12 Å) and 4.5 Ga–O (1.87 Å) bonds per nm², for the two new faces together.", "The slab is bare and stoichiometric. A learned potential (PET-OMat) chose its cut and starting positions, from which r²SCAN relaxed it, with its middle held. A reconstruction may have been missed.", "The remaining notes are on the crystal's structure and ground state.", "The gap in r²SCAN is typically 20 to 30% too narrow, by our tests."], "caution": "The crystal's structure or ground state is in some doubt; see the notes after the results.", "structure": {"cell": {"a": 9.752, "b": 9.09, "c": 5.386, "beta": 100.1}, "sites": [["Sc", "4e", 0, 0.0962, 0.25], ["Sc", "4e", 0, 0.7188, 0.25], ["Ga", "8f", 0.1953, 0.4077, 0.3], ["O", "8f", 0.1113, 0.0919, 0.6245], ["O", "8f", 0.1133, 0.2547, 0.1121], ["O", "8f", 0.138, 0.4244, 0.6116]], "relaxed_in": "r²SCAN", "starting_structure": "a calculated one from the Alexandria database", "slab": {"atoms": 60, "thickness_A": 15.9, "surface_cell": {"a": 6.67, "b": 6.67, "gamma": 94.0}}}, "values": {"surface_energy_J_per_m2": 1.46, "ionisation_energy_eV": 6.89, "electron_affinity_eV": 2.7, "ionisation_energy_hse06_eV": 7.63, "electron_affinity_hse06_eV": 2.33, "gap_at_face_eV": 3.7, "filled_surface_states_above_valence_top_eV": 0.31, "empty_surface_states_below_conduction_bottom_eV": 0.17, "tensile_surface_stress_averaged_over_directions_N_per_m": 0.0, "outer_atoms_move_out_from_slab_middle_A": {"O": -0.07}}, "ground_state": {"method": "r²SCAN", "program": "dft", "energy_above_hull_meV_per_atom": 7, "magnetic_order": "none"}, "notes_on_the_results": {"notes": ["The remaining notes are on the crystal's structure and ground state.", "The crystal lies 7 meV per atom above another structure of this formula, one from the Materials Project in space group P6_3cm."]}, "run_times": {"this_property": ["The learned potential PET-OMat, first guess at the structure, which DFT may not use (20 atoms): 9 s on 4 vCPUs (AMD EPYC).", "The learned potential PET-OMat, screening and relaxations of candidate slabs, 4 runs: from 2.2 min (at most 128 atoms, 1 face) to 11 min (at most 128 atoms, 13 faces) on 16 vCPUs (AMD EPYC), summing to 26 min.", "r²SCAN relaxation in a fixed cell, 6 runs (cell with vacuum): from 17 s (40 atoms, 9 k-points, 6 steps) to 37 s (100 atoms, 6 k-points, 4 steps) on 16 vCPUs (AMD EPYC), summing to 2.4 min.", "r²SCAN single point, 7 runs (cell with vacuum): from 14 s (60 atoms, 6 k-points) to 35 s (100 atoms, 12 k-points) on 16 vCPUs (AMD EPYC), summing to 2.6 min.", "r²SCAN single point, 5 runs: from 14 s (20 atoms, 4×4×4 k-mesh) to 24 s (40 atoms, 4 k-points, cell with vacuum) on 4 vCPUs (AMD EPYC), summing to 89 s.", "r²SCAN single point with band energies, 3 runs (cell with vacuum): from 49 s (60 atoms, 16 k-points, bands at 20 k-points) to 74 s (100 atoms, 12 k-points, bands at 18 k-points) on 16 vCPUs (AMD EPYC), summing to 2.9 min.", "r²SCAN single point with band energies, 2 runs (20 atoms, bands at 1 k-point): 7 s (24 k-points) and 8 s (32 k-points) on 4 vCPUs (AMD EPYC).", "HSE06 single point with band energies (20 atoms, 24 k-points, bands at 1 k-point): 14 s on 16 vCPUs (AMD EPYC).", "HSE06 single point, 3 runs (cell with vacuum): from 30 s (40 atoms, 4 k-points) to 90 s (60 atoms, 6 k-points) on 16 vCPUs (AMD EPYC), summing to 2.6 min.", "Together these used 9.8 vCPU-hours.", "These runs were for 3 cuts of its faces together."]}}